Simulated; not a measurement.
{"material": "amorphous Y₂O₃ on AlGaAs₂", "family": "amorphous insulators on silicon, germanium and other cubic channels", "design": {"channel": "AlGaAs2", "host": "Y", "guest": null, "share": 0.1, "nitrogen": 0}, "what": "one periodic stack of amorphous Y₂O₃ and AlGaAs₂(001), with two interfaces", "formula": "Al24Ga24Y50As40O87", "method": "A stack is periodic, with two abrupt interfaces on AlGaAs₂(001), and has no native oxide, interlayer, hydrogen or fixed charge. Both of the channel's faces end in Al and Ga. The insulator has just enough extra anions to take the electrons of the faces' cut bonds. The channel is an unstrained, ordered cell of eight atoms, and not a random alloy. The insulator was melted and quenched between the faces by the learned potential PET-MAD, with every mass set to 25 u, under restraints that keep the channel whole, its back bonds free of anions, the anions apart and the film unpolarised. Then r²SCAN relaxed it for up to about eight steps at one k-point, with the channel's inner planes held, and lined up the two sides by the potentials at their atoms. The insulator's edges are medians over 6 cells of the glass alone, which PET-MAD quenched and r²SCAN relaxed. They are from PBE0 with 1/ε∞ of exact exchange, in one snapshot of PET-MAD's zero-point and 300 K vibrations. The channel's edges are HSE06's at r²SCAN's lattice, with the valence edge raised as spin–orbit coupling raises r²SCAN's. The code is our DFT code, but for the channel's lattice and spin–orbit shift and the glass's ε∞, which are VASP's.", "check_against_measurements": {"summary": "This method failed its check, against internal photoemission from one group on 12 channels and photoemission from seven groups on silicon. Between channels, a change in the insulator's conduction edge over the channel's valence edge was 0.68 eV off (root mean square), where 0.5 was allowed and predicting no change gives 0.70. A change of insulator was 0.69 eV off for electrons, against 0.64, and 0.87 for holes, against 0.92. Without silica, both were about twice as far off as predicting no change. Against internal photoemission, the conduction edges of insulators other than silica lay 0.5 eV too low on silicon, on average, and 0.5 eV too high on germanium. Barriers for holes were 0.7 eV too high on average, and Al₂O₃'s and HfO₂'s on silicon 0.9 to 2.3 eV too high. Nine of the alloy channels weren't compared, SiGe among them. The channel's gap, which the barrier for electrons subtracts, is unchecked, as are the density, the permittivity and the bonds.", "properties": {}}, "caveats": ["The potential feels no long-range field, and it sets where the ions near the interface end up, and so the interface's dipole. Melting eight pairs again in r²SCAN moved their mean barriers by up to 0.7 eV, and the standard errors leave that out.", "A stack has a gap if r²SCAN gives it over 0.3 eV at its one k-point. The others are averaged in, and the mean is unsound if they are the majority.", "By our own rule, a cell is partly crystallised if its cations' strongest Bragg peak is over half a perfect crystal's. Glassy ones have 0.15 to 0.4 of it, and some lie between.", "The hybrid's gaps of these glasses can miss those of real films by about 2 eV either way. Silica's is 9.9 eV against a measured 8.9 (Afanas'ev and Stesmans, 2000)."], "this_stack": {"electron_barrier_ev": 1.208, "hole_barrier_ev": 2.521, "r2scan_gap_at_one_k_point_ev": 1.872}, "mean_of_all_stacks": {"electron_barrier_ev": 1.066, "hole_barrier_ev": 2.662, "percent_with_a_gap": 100.0}, "partly_crystallised": false, "strongest_bragg_peak_of_the_cations": 0.307, "mean_atom_of_the_channel_faces": {"bonds_to_insulator_anions": 1.938, "bonds_to_insulator_cations": 0.0, "bonds_along_the_face": 0.0, "share_with_under_four_bonds": 0.125}, "largest_force_left_ev_angstrom": 0.038, "quench_ps": 13.8, "structure_from_learned_potential": {"lattice_angstrom": [[11.347, 0.0, 0.0], [0.0, 11.347, 0.0], [0.0, 0.0, 32.765]], "sites_fractional": [["Al", 0.9665, 0.9933, 0.4422], ["Ga", 0.2747, 0.2708, 0.437], ["Al", 0.0173, 0.5341, 0.446], ["Ga", 0.2312, 0.7381, 0.4431], ["Al", 0.5356, 0.0336, 0.4331], ["Ga", 0.7312, 0.2526, 0.4201], ["Al", 0.4623, 0.4859, 0.4334], ["Ga", 0.7771, 0.7757, 0.4234], ["As", 0.1186, 0.3795, 0.3983], ["As", 0.3817, 0.1321, 0.3915], ["As", 0.1234, 0.8853, 0.3991], ["As", 0.3631, 0.6326, 0.3915], ["As", 0.6107, 0.3932, 0.3863], ["As", 0.8779, 0.1252, 0.3888], ["As", 0.6222, 0.88, 0.3877], ["As", 0.8879, 0.6217, 0.3904], ["Al", 0.005, 0.2534, 0.3484], ["Ga", 0.2506, 0.0012, 0.3504], ["Al", 0.0088, 0.7571, 0.3488], ["Ga", 0.244, 0.4992, 0.3486], ["Al", 0.4986, 0.2519, 0.3452], ["Ga", 0.7535, 0.0035, 0.3449], ["Al", 0.4962, 0.748, 0.3465], ["Ga", 0.7539, 0.5049, 0.3457], ["As", 0.1246, 0.125, 0.303], ["As", 0.3754, 0.375, 0.303], ["As", 0.1246, 0.625, 0.303], ["As", 0.3754, 0.875, 0.303], ["As", 0.6246, 0.125, 0.303], ["As", 0.8754, 0.375, 0.303], ["As", 0.6246, 0.625, 0.303], ["As", 0.8754, 0.875, 0.303], ["Al", 0.0, 0.0, 0.2597], ["Ga", 0.25, 0.25, 0.2597], ["Al", 0.0, 0.5, 0.2597], ["Ga", 0.25, 0.75, 0.2597], ["Al", 0.5, 0.0, 0.2597], ["Ga", 0.75, 0.25, 0.2597], ["Al", 0.5, 0.5, 0.2597], ["Ga", 0.75, 0.75, 0.2597], ["As", 0.1246, 0.375, 0.2164], ["As", 0.3754, 0.125, 0.2164], ["As", 0.1246, 0.875, 0.2164], ["As", 0.3754, 0.625, 0.2164], ["As", 0.6246, 0.375, 0.2164], ["As", 0.8754, 0.125, 0.2164], ["As", 0.6246, 0.875, 0.2164], ["As", 0.8754, 0.625, 0.2164], ["Al", 0.0, 0.25, 0.1732], ["Ga", 0.25, 0.0, 0.1732], ["Al", 0.0, 0.75, 0.1732], ["Ga", 0.25, 0.5, 0.1732], ["Al", 0.5, 0.25, 0.1732], ["Ga", 0.75, 0.0, 0.1732], ["Al", 0.5, 0.75, 0.1732], ["Ga", 0.75, 0.5, 0.1732], ["As", 0.1246, 0.125, 0.1299], ["As", 0.3754, 0.375, 0.1299], ["As", 0.1246, 0.625, 0.1299], ["As", 0.3754, 0.875, 0.1299], ["As", 0.6246, 0.125, 0.1299], ["As", 0.8754, 0.375, 0.1299], ["As", 0.6246, 0.625, 0.1299], ["As", 0.8754, 0.875, 0.1299], ["Al", 0.003, 0.9979, 0.0854], ["Ga", 0.2515, 0.2494, 0.0838], ["Al", 0.0031, 0.501, 0.087], ["Ga", 0.2564, 0.7445, 0.0867], ["Al", 0.4995, 0.0022, 0.0855], ["Ga", 0.7539, 0.2437, 0.0864], ["Al", 0.5044, 0.4947, 0.0858], ["Ga", 0.7418, 0.7556, 0.0885], ["As", 0.1329, 0.3886, 0.0388], ["As", 0.3744, 0.1244, 0.038], ["As", 0.1244, 0.8612, 0.0431], ["As", 0.4013, 0.6355, 0.041], ["As", 0.6145, 0.3541, 0.0413], ["As", 0.8907, 0.1343, 0.0414], ["As", 0.643, 0.896, 0.0462], ["As", 0.8713, 0.6293, 0.0472], ["Al", 0.9926, 0.2793, 0.9958], ["Ga", 0.2708, 0.9651, 0.0014], ["Al", 0.9622, 0.7755, 0.0006], ["Ga", 0.2492, 0.5401, 0.0027], ["Al", 0.5221, 0.2085, 0.9878], ["Ga", 0.7673, 0.0266, 0.9918], ["Al", 0.5229, 0.7884, 0.9992], ["Ga", 0.7804, 0.4595, 0.0176], ["O", 0.0131, 0.3529, 0.6243], ["O", 0.9242, 0.8996, 0.8904], ["O", 0.0073, 0.5934, 0.5941], ["Y", 0.308, 0.8787, 0.7737], ["Y", 0.645, 0.1265, 0.6801], ["O", 0.1394, 0.0723, 0.8732], ["O", 0.8686, 0.3691, 0.9829], ["O", 0.3702, 0.3009, 0.5547], ["O", 0.6742, 0.8719, 0.8837], ["O", 0.6209, 0.5155, 0.7403], ["Y", 0.0433, 0.0729, 0.8102], ["Y", 0.1131, 0.1195, 0.6965], ["O", 0.7109, 0.7161, 0.4713], ["O", 0.0257, 0.7957, 0.5269], ["Y", 0.7883, 0.5976, 0.7559], ["Y", 0.5763, 0.8284, 0.6581], ["Y", 0.0028, 0.528, 0.6596], ["O", 0.0218, 0.0154, 0.7441], ["Y", 0.6213, 0.0023, 0.5769], ["O", 0.8304, 0.5498, 0.6927], ["O", 0.6186, 0.7817, 0.9575], ["O", 0.5939, 0.1736, 0.5405], ["O", 0.3976, 0.7349, 0.8038], ["O", 0.8757, 0.8743, 0.4529], ["Y", 0.4103, 0.1431, 0.5163], ["Y", 0.0564, 0.4583, 0.7897], ["Y", 0.6542, 0.4805, 0.6754], ["O", 0.0748, 0.492, 0.7241], ["O", 0.6598, 0.6212, 0.819], ["O", 0.6996, 0.8307, 0.6086], ["Y", 0.4901, 0.3185, 0.8827], ["Y", 0.7291, 0.5124, 0.485], ["Y", 0.6457, 0.6214, 0.583], ["O", 0.1324, 0.6217, 0.4639], ["Y", 0.6112, 0.3185, 0.5887], ["Y", 0.2952, 0.2744, 0.7931], ["O", 0.8821, 0.9757, 0.8143], ["Y", 0.0005, 0.7807, 0.8371], ["O", 0.0987, 0.1684, 0.5635], ["O", 0.1946, 0.6079, 0.6579], ["O", 0.1513, 0.7205, 0.8803], ["Y", 0.185, 0.8031, 0.6518], ["O", 0.8726, 0.8903, 0.9816], ["O", 0.7937, 0.6203, 0.5417], ["Y", 0.3517, 0.8053, 0.5576], ["O", 0.3988, 0.8674, 0.9786], ["O", 0.0019, 0.7994, 0.675], ["Y", 0.3339, 0.0587, 0.8649], ["O", 0.3181, 0.771, 0.4901], ["O", 0.0355, 0.2237, 0.9484], ["O", 0.9378, 0.5008, 0.49], ["O", 0.8082, 0.0781, 0.937], ["O", 0.2021, 0.902, 0.5909], ["O", 0.237, 0.2412, 0.7306], ["O", 0.5754, 0.6384, 0.6501], ["Y", 0.3809, 0.5892, 0.6322], ["O", 0.617, 0.9324, 0.7942], ["O", 0.978, 0.0745, 0.4878], ["O", 0.3537, 0.0619, 0.7989], ["Y", 0.9185, 0.1781, 0.605], ["Y", 0.0706, 0.9734, 0.547], ["O", 0.689, 0.3561, 0.8837], ["Y", 0.3856, 0.2849, 0.6885], ["O", 0.9244, 0.9825, 0.585], ["Y", 0.1106, 0.6191, 0.5366], ["O", 0.9383, 0.4156, 0.8949], ["O", 0.4778, 0.2913, 0.9477], ["O", 0.8713, 0.4765, 0.7978], ["Y", 0.8992, 0.46, 0.5662], ["O", 0.4832, 0.1433, 0.719], ["Y", 0.1915, 0.3148, 0.5894], ["O", 0.1443, 0.4694, 0.8603], ["O", 0.3853, 0.4792, 0.6889], ["O", 0.6397, 0.1375, 0.4477], ["O", 0.2145, 0.605, 0.9544], ["O", 0.7228, 0.9217, 0.6913], ["O", 0.5739, 0.3035, 0.6589], ["O", 0.3023, 0.4746, 0.7824], ["Y", 0.7848, 0.0261, 0.8663], ["O", 0.2934, 0.6126, 0.564], ["O", 0.492, 0.4858, 0.5935], ["Y", 0.566, 0.7868, 0.8339], ["Y", 0.5074, 0.4942, 0.7938], ["Y", 0.5448, 0.9541, 0.926], ["Y", 0.8293, 0.2769, 0.9199], ["Y", 0.0453, 0.8192, 0.7408], ["O", 0.5299, 0.7415, 0.5431], ["O", 0.4382, 0.5066, 0.8574], ["O", 0.385, 0.7898, 0.6301], ["O", 0.4953, 0.3017, 0.8034], ["O", 0.6057, 0.0808, 0.9781], ["O", 0.5233, 0.0103, 0.6416], ["Y", 0.2673, 0.7905, 0.9281], ["Y", 0.0198, 0.0342, 0.9251], ["O", 0.5246, 0.1008, 0.8799], ["O", 0.7441, 0.4548, 0.6102], ["O", 0.2279, 0.1949, 0.4842], ["O", 0.1001, 0.2656, 0.8092], ["O", 0.3839, 0.3782, 0.4606], ["Y", 0.1047, 0.2832, 0.8773], ["Y", 0.0467, 0.5729, 0.9111], ["O", 0.6241, 0.4421, 0.5333], ["O", 0.9243, 0.1658, 0.8722], ["O", 0.1876, 0.9524, 0.9518], ["O", 0.8732, 0.2675, 0.5451], ["Y", 0.4257, 0.475, 0.5294], ["Y", 0.0452, 0.2618, 0.504], ["Y", 0.2709, 0.5991, 0.8381], ["O", 0.7227, 0.1433, 0.6141], ["O", 0.1384, 0.894, 0.8028], ["Y", 0.3368, 0.0294, 0.6252], ["O", 0.8786, 0.7696, 0.7688], ["O", 0.7338, 0.9675, 0.5253], ["O", 0.4, 0.8734, 0.8882], ["Y", 0.7832, 0.9528, 0.7566], ["O", 0.7886, 0.3203, 0.4666], ["O", 0.1046, 0.6475, 0.7965], ["Y", 0.8341, 0.8058, 0.5184], ["Y", 0.8713, 0.9103, 0.6441], ["Y", 0.5484, 0.1242, 0.7793], ["O", 0.8879, 0.6579, 0.8774], ["Y", 0.2451, 0.5707, 0.7239], ["Y", 0.7577, 0.1523, 0.5043], ["O", 0.9648, 0.6891, 0.9573], ["O", 0.2741, 0.2083, 0.6408], ["O", 0.4781, 0.9714, 0.4767], ["O", 0.9498, 0.084, 0.6622], ["O", 0.1063, 0.415, 0.54], ["Y", 0.5191, 0.7718, 0.478], ["Y", 0.8082, 0.7807, 0.9258], ["O", 0.2315, 0.7696, 0.7248], ["O", 0.305, 0.2505, 0.8644], ["Y", 0.7884, 0.5018, 0.8554], ["O", 0.5209, 0.5686, 0.4731], ["O", 0.7132, 0.1257, 0.7452], ["O", 0.2252, 0.9787, 0.6776], ["O", 0.4153, 0.0036, 0.5624]]}, "structure_after_r2scan": {"lattice_angstrom": [[11.347, 0.0, 0.0], [0.0, 11.347, 0.0], [0.0, 0.0, 32.765]], "sites_fractional": [["Al", 0.9639, 0.9793, 0.4415], ["Ga", 0.2664, 0.2688, 0.4368], ["Al", 0.014, 0.5334, 0.4428], ["Ga", 0.2338, 0.7283, 0.4424], ["Al", 0.5327, 0.0335, 0.4322], ["Ga", 0.746, 0.2422, 0.4215], ["Al", 0.462, 0.4842, 0.4337], ["Ga", 0.7712, 0.7666, 0.4225], ["As", 0.1158, 0.3779, 0.3967], ["As", 0.379, 0.1333, 0.3914], ["As", 0.1255, 0.879, 0.3992], ["As", 0.3646, 0.628, 0.3904], ["As", 0.6201, 0.388, 0.39], ["As", 0.8827, 0.1151, 0.3873], ["As", 0.6199, 0.8782, 0.3877], ["As", 0.8868, 0.6214, 0.388], ["Al", 0.0038, 0.2513, 0.3478], ["Ga", 0.2502, 0.0001, 0.3506], ["Al", 0.0091, 0.7573, 0.3484], ["Ga", 0.2429, 0.4967, 0.3482], ["Al", 0.5006, 0.2532, 0.3465], ["Ga", 0.7509, 0.9999, 0.3447], ["Al", 0.4955, 0.747, 0.3465], ["Ga", 0.7523, 0.5029, 0.3459], ["As", 0.1246, 0.125, 0.303], ["As", 0.3754, 0.375, 0.303], ["As", 0.1246, 0.625, 0.303], ["As", 0.3754, 0.875, 0.303], ["As", 0.6246, 0.125, 0.303], ["As", 0.8754, 0.375, 0.303], ["As", 0.6246, 0.625, 0.303], ["As", 0.8754, 0.875, 0.303], ["Al", 0.0, 0.0, 0.2597], ["Ga", 0.25, 0.25, 0.2597], ["Al", 0.0, 0.5, 0.2597], ["Ga", 0.25, 0.75, 0.2597], ["Al", 0.5, 0.0, 0.2597], ["Ga", 0.75, 0.25, 0.2597], ["Al", 0.5, 0.5, 0.2597], ["Ga", 0.75, 0.75, 0.2597], ["As", 0.1246, 0.375, 0.2164], ["As", 0.3754, 0.125, 0.2164], ["As", 0.1246, 0.875, 0.2164], ["As", 0.3754, 0.625, 0.2164], ["As", 0.6246, 0.375, 0.2164], ["As", 0.8754, 0.125, 0.2164], ["As", 0.6246, 0.875, 0.2164], ["As", 0.8754, 0.625, 0.2164], ["Al", 0.0, 0.25, 0.1732], ["Ga", 0.25, 0.0, 0.1732], ["Al", 0.0, 0.75, 0.1732], ["Ga", 0.25, 0.5, 0.1732], ["Al", 0.5, 0.25, 0.1732], ["Ga", 0.75, 0.0, 0.1732], ["Al", 0.5, 0.75, 0.1732], ["Ga", 0.75, 0.5, 0.1732], ["As", 0.1246, 0.125, 0.1299], ["As", 0.3754, 0.375, 0.1299], ["As", 0.1246, 0.625, 0.1299], ["As", 0.3754, 0.875, 0.1299], ["As", 0.6246, 0.125, 0.1299], ["As", 0.8754, 0.375, 0.1299], ["As", 0.6246, 0.625, 0.1299], ["As", 0.8754, 0.875, 0.1299], ["Al", 0.0015, 0.9985, 0.0848], ["Ga", 0.2504, 0.2488, 0.0839], ["Al", 0.0029, 0.4999, 0.0865], ["Ga", 0.2544, 0.7453, 0.0864], ["Al", 0.498, 0.0026, 0.0851], ["Ga", 0.7531, 0.2445, 0.086], ["Al", 0.5034, 0.4946, 0.0854], ["Ga", 0.7419, 0.7555, 0.0884], ["As", 0.1285, 0.3838, 0.0378], ["As", 0.3689, 0.1204, 0.0378], ["As", 0.1195, 0.8584, 0.0422], ["As", 0.3961, 0.6335, 0.0405], ["As", 0.6105, 0.3516, 0.0407], ["As", 0.8853, 0.1316, 0.0402], ["As", 0.6383, 0.8924, 0.0451], ["As", 0.8688, 0.6268, 0.047], ["Al", 0.9856, 0.2759, 0.9942], ["Ga", 0.2653, 0.9613, 0.9998], ["Al", 0.9573, 0.7707, 0.9997], ["Ga", 0.2444, 0.5353, 0.0017], ["Al", 0.5135, 0.2061, 0.9879], ["Ga", 0.7579, 0.0206, 0.9912], ["Al", 0.5146, 0.7825, 0.9988], ["Ga", 0.7756, 0.4583, 0.0166], ["O", 0.9931, 0.3374, 0.623], ["O", 0.9134, 0.8911, 0.8908], ["O", 0.9906, 0.5791, 0.5938], ["Y", 0.2961, 0.8687, 0.7711], ["Y", 0.6317, 0.1051, 0.6779], ["O", 0.123, 0.0622, 0.8709], ["O", 0.8624, 0.3666, 0.9817], ["O", 0.3557, 0.2867, 0.5547], ["O", 0.6622, 0.8659, 0.8837], ["O", 0.5993, 0.5101, 0.7393], ["Y", 0.0334, 0.0606, 0.8081], ["Y", 0.0986, 0.0967, 0.6963], ["O", 0.7065, 0.7019, 0.4697], ["O", 0.0191, 0.7775, 0.5255], ["Y", 0.7694, 0.5862, 0.7551], ["Y", 0.5621, 0.8092, 0.6597], ["Y", 0.9869, 0.5158, 0.6598], ["O", 0.9979, 0.9941, 0.7429], ["Y", 0.6013, 0.9741, 0.5754], ["O", 0.8122, 0.5293, 0.6926], ["O", 0.6102, 0.7733, 0.9573], ["O", 0.5755, 0.1481, 0.5413], ["O", 0.3857, 0.7291, 0.8029], ["O", 0.8717, 0.8619, 0.452], ["Y", 0.3918, 0.1254, 0.5166], ["Y", 0.0402, 0.4503, 0.7894], ["Y", 0.6352, 0.4609, 0.6755], ["O", 0.0608, 0.4848, 0.7237], ["O", 0.6431, 0.6108, 0.8188], ["O", 0.6886, 0.8075, 0.6105], ["Y", 0.4737, 0.3087, 0.8838], ["Y", 0.7235, 0.4996, 0.4852], ["Y", 0.6364, 0.6154, 0.585], ["O", 0.1341, 0.6121, 0.4621], ["Y", 0.5972, 0.3017, 0.5864], ["Y", 0.2817, 0.2624, 0.7926], ["O", 0.8758, 0.9587, 0.815], ["Y", 0.9852, 0.7751, 0.8377], ["O", 0.0803, 0.1491, 0.5629], ["O", 0.1828, 0.5859, 0.6555], ["O", 0.1403, 0.7126, 0.8795], ["Y", 0.1714, 0.7806, 0.6522], ["O", 0.8687, 0.8864, 0.9807], ["O", 0.7771, 0.6021, 0.541], ["Y", 0.3341, 0.7863, 0.5569], ["O", 0.3924, 0.8639, 0.9775], ["O", 0.9879, 0.7708, 0.675], ["Y", 0.3185, 0.0475, 0.8648], ["O", 0.3204, 0.7671, 0.4886], ["O", 0.0247, 0.2177, 0.9466], ["O", 0.9307, 0.5073, 0.4864], ["O", 0.7972, 0.0695, 0.936], ["O", 0.1862, 0.8822, 0.592], ["O", 0.224, 0.2211, 0.73], ["O", 0.5587, 0.6205, 0.6502], ["Y", 0.3685, 0.5691, 0.6292], ["O", 0.6113, 0.9258, 0.7946], ["O", 0.9724, 0.0544, 0.4882], ["O", 0.3416, 0.0498, 0.7987], ["Y", 0.9039, 0.1542, 0.6046], ["Y", 0.0591, 0.9556, 0.5469], ["O", 0.6737, 0.3488, 0.8832], ["Y", 0.37, 0.2598, 0.6867], ["O", 0.9082, 0.957, 0.583], ["Y", 0.0924, 0.5971, 0.5348], ["O", 0.9233, 0.4083, 0.8938], ["O", 0.4647, 0.2902, 0.9486], ["O", 0.8545, 0.4674, 0.7972], ["Y", 0.8843, 0.4384, 0.5695], ["O", 0.4692, 0.1175, 0.7169], ["Y", 0.1734, 0.2944, 0.5877], ["O", 0.1273, 0.4622, 0.8577], ["O", 0.3725, 0.4532, 0.6843], ["O", 0.6423, 0.1326, 0.4464], ["O", 0.2064, 0.5984, 0.9533], ["O", 0.7101, 0.9048, 0.691], ["O", 0.5587, 0.2822, 0.6568], ["O", 0.2873, 0.4643, 0.7811], ["Y", 0.7761, 0.0157, 0.8657], ["O", 0.28, 0.5934, 0.5604], ["O", 0.4877, 0.4781, 0.5887], ["Y", 0.5539, 0.7809, 0.8338], ["Y", 0.4924, 0.4831, 0.7942], ["Y", 0.5334, 0.9483, 0.926], ["Y", 0.8154, 0.2691, 0.9192], ["Y", 0.0337, 0.7902, 0.7418], ["O", 0.5225, 0.748, 0.5463], ["O", 0.4176, 0.4949, 0.8564], ["O", 0.3699, 0.769, 0.6295], ["O", 0.4808, 0.2892, 0.8002], ["O", 0.5962, 0.079, 0.977], ["O", 0.5088, 0.9864, 0.6399], ["Y", 0.2571, 0.7824, 0.9274], ["Y", 0.0087, 0.0266, 0.9252], ["O", 0.5036, 0.0966, 0.8822], ["O", 0.7257, 0.4407, 0.6098], ["O", 0.2132, 0.1922, 0.4827], ["O", 0.085, 0.2557, 0.8075], ["O", 0.3764, 0.3771, 0.4586], ["Y", 0.0882, 0.2744, 0.8755], ["Y", 0.0343, 0.5652, 0.9105], ["O", 0.6135, 0.4027, 0.5267], ["O", 0.9089, 0.1595, 0.871], ["O", 0.1826, 0.95, 0.9495], ["O", 0.8524, 0.2485, 0.5471], ["Y", 0.4168, 0.4566, 0.5266], ["Y", 0.0185, 0.2468, 0.5014], ["Y", 0.2554, 0.5926, 0.8364], ["O", 0.7105, 0.1152, 0.6131], ["O", 0.1276, 0.8826, 0.8], ["Y", 0.3208, 0.0054, 0.6254], ["O", 0.8603, 0.7569, 0.767], ["O", 0.7144, 0.9427, 0.5226], ["O", 0.3909, 0.8634, 0.8873], ["Y", 0.7807, 0.9443, 0.7551], ["O", 0.8189, 0.2919, 0.4683], ["O", 0.0827, 0.6417, 0.7959], ["Y", 0.828, 0.7884, 0.5173], ["Y", 0.8582, 0.8863, 0.6435], ["Y", 0.5372, 0.1106, 0.7772], ["O", 0.8747, 0.6504, 0.8773], ["Y", 0.237, 0.5486, 0.7206], ["Y", 0.7402, 0.1331, 0.5061], ["O", 0.9574, 0.6843, 0.9563], ["O", 0.2546, 0.1845, 0.6397], ["O", 0.4724, 0.9729, 0.4756], ["O", 0.9411, 0.0585, 0.6604], ["O", 0.0804, 0.3951, 0.5399], ["Y", 0.5206, 0.774, 0.4811], ["Y", 0.7973, 0.7737, 0.9264], ["O", 0.2226, 0.7459, 0.7238], ["O", 0.2895, 0.2404, 0.8631], ["Y", 0.7739, 0.4946, 0.8552], ["O", 0.5146, 0.5656, 0.4748], ["O", 0.7018, 0.1144, 0.7428], ["O", 0.2127, 0.9561, 0.6795], ["O", 0.3927, 0.985, 0.5616]]}, "definitions": "The barrier for holes is the channel's valence edge less the insulator's, and that for electrons is the insulator's conduction edge less the channel's. By our own rule, the glass's valence edge passes over one filled level for every 20 anions, which in oxides usually puts it 0.2 to 0.7 eV under the highest, and with nitrogen can put it further. Its conduction edge passes over up to as many empty levels that are spread over fewer than ten atoms.", "run_times": ["r²SCAN and HSE06 on the channel's crystal in our DFT code (8 atoms): 41 s on 16 vCPUs (AMD EPYC).", "melt, quench and vibrations of the glass with PET-MAD, 6 runs (100 atoms): 794 to 1,457 s each on 4 vCPUs (AMD EPYC, Intel Xeon).", "r²SCAN relaxation of the glass in our DFT code, 6 runs (100 atoms): 71 to 793 s each on 16 vCPUs (AMD EPYC, Intel Xeon).", "levels of the glass in our DFT code, once with HSE06 and twice with dielectric-dependent PBE0, 6 runs (100 atoms): 268 to 374 s each on 16 vCPUs (AMD EPYC, Intel Xeon).", "melt and quench of the insulator on the channel with PET-MAD, 10 runs (225 atoms): 452 to 1,203 s each on 16 vCPUs (AMD EPYC, Intel Xeon).", "r²SCAN relaxation of the stack in our DFT code, 10 runs (225 atoms): 166 to 620 s each on 16 vCPUs (AMD EPYC, Intel Xeon)."]}